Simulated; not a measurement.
{"material": "Tl(0001) on WC-ended W₂C(110) (ζ-Fe₂N structure)", "family": "metal films on conducting carbides and nitrides", "design": {"metal": "Tl(0001)", "substrate": "W2C(110):WC"}, "interface": "Tl(0001) on WC-ended W₂C(110) (ζ-Fe₂N structure)", "metal_structure": "hcp", "model": "A clean film on a clean face, at 0 K. It is strained to a common cell with at least six of its atoms to a layer, and never to a smaller one or a multiple of that, even where the two lattices match, so it usually meets the face at many different sites. The work of adhesion is the work to part them, or twice the metal's surface energy if that is less. The contact angle follows from it by the Young–Dupré equation.", "method": "r²SCAN+rVV10 with PAW at 450 eV, in the DFT code. The learned potential PET-MAD searched for the face's reconstruction and the film's placing, and DFT relaxed the lowest that it found, with the ceramic's lower half held and the film's outer layers rigid. There is no dipole correction. Each material's crystal and surface energy, and an insulator's band edges, were calculated once beforehand, and aren't among this design's timed runs.", "check_against_measurements": {"summary": "The work of adhesion was compared with published wetting, mostly read at second hand (Samsonov 1980, Xiao 1996, Nicholas 1998, Frage 2002, and others). Nearly all is of liquid drops, whose works were divided by 0.78, the median ratio of the liquids' measured tensions to the calculated surface energies. Only six pairs on these crystals were scored, too few for a verdict. Changes between Ag, Cu, Co and Ni on TiN were 0.89 J/m² off, against 1.68 for predicting none. The one change of substrate was 2.7 J/m² off, against a single doubtful angle for Co on ZrN, so the least change is supported only for a change of metal. On TiN and TiC, Ag, Cu, Co and Sn came out 0.5 to 1.2 J/m² too high. Pairs that reacted in the laboratory or were disputed were left out, though some are allowed here, such as Co on TiC. The angle was not scored, and the height is unchecked. Those six are all on the rock salt structure. Two that were found later, Cu on Mo₂C and Ag on Ti₂SnC, were missed by 0.1 and 0.2 J/m². The second was calculated to wet fully, so its value is just twice silver's surface energy. The other structures are unchecked, as are films of Sb, Bi and compounds.", "properties": {"work of adhesion": {"bar": "missed, with an error in a change of 1.30 J/m² where at most 0.45 was allowed, on 4 independent changes where 8 were needed", "least_change_taken_as_resolved": "1.5 J/m²"}}}, "warnings": ["This face's ending names its highest atoms, or an ionic crystal's highest cation, which needn't make up its whole outer plane."], "caution": "Some of these results are doubtful; see the notes after them.", "work_of_adhesion_J_per_m2": 0.94, "work_to_part_J_per_m2": 1.67, "work_to_part_before_sides_relax_J_per_m2": 2.15, "work_to_part_by_PET_MAD_J_per_m2": 1.35, "given_back_as_sides_relax_J_per_m2": {"film": 0.37, "ceramic": 0.11}, "contact_angle_degrees": 0, "metal_surface_energy_J_per_m2": 0.47, "ceramic_surface_energy_mean_of_both_faces_J_per_m2": 3.34, "first_layer_above_highest_ceramic_atom_angstrom": 1.98, "first_layer_to_nearest_ceramic_atom": {"Tl–W": {"least_angstrom": 2.93, "mean_angstrom": 2.99, "film_atoms": 11, "film_atoms_near_the_least": 11, "near_means_within_angstrom": 0.35}, "Tl–C": {"least_angstrom": 2.6, "mean_angstrom": 2.92, "film_atoms": 11, "film_atoms_near_the_least": 6, "near_means_within_angstrom": 0.35}}, "in_the_top_angstrom_of_a_cell_of_the_bare_face": "2 C and 2 W", "area_angstrom2": 119.7, "film_principal_strains": [0.0286, 0.0033], "angle_as_laid_between_film_shortest_in_plane_bond_and_face_shortest_repeat_degrees": 22.9, "k_mesh": [3, 2, 1], "crystals": ["W₂C is indexed in Pbcn, with a = 4.710 Å, b = 6.064 Å, c = 5.195 Å, as DFT relaxed it. It started from the Materials Project's entry mp-2034, which PET-MAD relaxed first."], "structure_relaxed_by_PET_MAD": {"cell_angstrom": [[-7.679, 5.195, 0.0], [-7.679, -10.39, 0.0], [0.0, 0.0, 31.94]], "elements": ["W", "W", "W", "W", "W", "W", "C", "C", "C", "C", "C", "C", "C", "C", "C", "C", "C", "C", "W", "W", "W", "W", "W", "W", "W", "W", "W", "W", "W", "W", "W", "W", "W", "W", "W", "W", "W", "W", "W", "W", "W", "W", "C", "C", "C", "C", "C", "C", "C", "C", "C", "C", "C", "C", "W", "W", "W", "W", "W", "W", "W", "W", "W", "W", "W", "W", "W", "W", "W", "W", "W", "W", "W", "W", "W", "W", "W", "W", "C", "C", "C", "C", "C", "C", "C", "C", "C", "C", "C", "C", "W", "W", "W", "W", "W", "W", "W", "W", "W", "W", "W", "W", "W", "W", "W", "W", "W", "W", "Tl", "Tl", "Tl", "Tl", "Tl", "Tl", "Tl", "Tl", "Tl", "Tl", "Tl", "Tl", "Tl", "Tl", "Tl", "Tl", "Tl", "Tl", "Tl", "Tl", "Tl", "Tl", "Tl", "Tl", "Tl", "Tl", "Tl", "Tl", "Tl", "Tl", "Tl", "Tl", "Tl", "Tl", "Tl", "Tl", "Tl", "Tl", "Tl", "Tl", "Tl", "Tl", "Tl", "Tl"], "positions_angstrom": [[-12.321, -3.177, 5.8], [-4.642, 2.018, 5.8], [-4.642, -3.177, 5.8], [-8.481, -4.616, 5.801], [-8.481, -9.812, 5.801], [-8.481, 0.579, 5.801], [-14.22, -3.981, 5.5], [-6.541, 1.214, 5.5], [-6.541, -3.981, 5.5], [-10.38, -3.813, 5.501], [-2.702, 1.382, 5.501], [-10.38, 1.382, 5.501], [-11.707, -1.305, 6.342], [-11.707, -6.5, 6.342], [-4.028, -1.305, 6.342], [-7.867, -1.293, 6.342], [-7.867, -6.488, 6.342], [-7.867, 3.902, 6.342], [-5.946, -5.66, 6.638], [-13.625, -5.66, 6.638], [-5.946, -0.465, 6.638], [-9.785, -2.133, 6.638], [-9.785, -7.328, 6.638], [-2.106, -2.133, 6.638], [-10.972, -4.827, 7.41], [-3.294, 0.368, 7.41], [-10.972, 0.368, 7.41], [-7.132, -8.162, 7.411], [-7.132, 2.228, 7.411], [-7.132, -2.967, 7.411], [-12.086, -2.178, 8.35], [-12.086, -7.373, 8.35], [-4.407, -2.178, 8.35], [-8.247, -0.42, 8.35], [-8.247, -5.616, 8.35], [-0.568, -0.42, 8.35], [-13.316, -4.79, 9.237], [-5.637, 0.405, 9.237], [-5.637, -4.79, 9.237], [-9.476, -3.002, 9.237], [-9.476, -8.198, 9.237], [-9.476, 2.193, 9.237], [-11.383, -3.923, 9.292], [-3.704, 1.272, 9.292], [-3.704, -3.923, 9.292], [-7.544, -9.065, 9.292], [-7.544, 1.325, 9.292], [-7.544, -3.87, 9.292], [-8.715, -1.299, 10.202], [-8.715, -6.494, 10.202], [-1.036, -1.299, 10.202], [-4.876, -6.494, 10.202], [-12.554, -6.494, 10.202], [-4.876, -1.299, 10.202], [-10.644, -0.422, 10.249], [-10.644, -5.617, 10.249], [-2.965, -0.422, 10.249], [-6.804, -7.371, 10.249], [-6.804, 3.019, 10.249], [-6.804, -2.176, 10.249], [-7.969, -4.778, 11.186], [-7.964, -9.974, 11.187], [-7.966, 0.418, 11.185], [-11.807, -3.014, 11.185], [-4.124, 2.183, 11.188], [-4.128, -3.014, 11.185], [-9.239, -2.178, 12.052], [-9.236, -7.371, 12.054], [-9.241, 3.021, 12.058], [-5.393, -5.616, 12.055], [-13.074, -5.615, 12.051], [-5.389, -0.42, 12.055], [-10.399, -4.847, 13.005], [-2.71, 0.35, 13.025], [-10.392, 0.354, 13.007], [-6.551, -8.139, 13.011], [-6.556, 2.255, 13.003], [-6.56, -2.949, 13.001], [-8.468, -3.912, 12.995], [-8.46, -9.105, 12.992], [-8.463, 1.289, 12.994], [-12.306, -3.883, 12.998], [-4.627, 1.315, 12.996], [-4.63, -3.885, 12.997], [-12.03, -1.172, 15.747], [-12.027, -6.399, 15.766], [-4.343, -1.179, 15.76], [-8.194, -1.409, 15.739], [-8.18, -6.604, 15.77], [-8.201, 3.798, 15.772], [-7.633, -0.443, 13.928], [-7.634, -5.636, 13.937], [-7.624, 4.756, 13.945], [-11.472, -2.151, 13.934], [-11.465, -7.355, 13.95], [-3.798, -2.161, 13.933], [-12.882, -4.758, 14.761], [-5.212, 0.453, 14.761], [-5.204, -4.731, 14.774], [-9.047, -3.045, 14.76], [-9.026, -8.221, 14.754], [-9.03, 2.158, 14.768], [-6.189, -7.336, 15.606], [-6.192, 3.059, 15.606], [-6.182, -2.134, 15.606], [-10.036, -0.45, 15.594], [-10.024, -5.662, 15.62], [-2.361, -0.453, 15.575], [-18.891, -8.53, 17.213], [-21.256, -6.857, 18.552], [-22.927, -9.515, 17.153], [-15.437, -4.293, 17.288], [-22.867, -4.37, 17.171], [-25.038, -6.452, 18.465], [-25.301, -11.245, 18.558], [-19.058, -3.555, 17.318], [-21.196, -11.738, 18.511], [-26.877, -8.688, 17.147], [-21.308, -1.462, 18.504], [-16.039, -5.471, 20.576], [-19.38, -6.004, 20.95], [-20.774, -9.337, 20.861], [-22.676, -12.751, 21.048], [-21.744, -3.397, 20.976], [-23.105, -6.452, 21.082], [-24.137, -9.572, 20.892], [-18.385, -2.838, 20.885], [-25.108, -3.513, 20.404], [-26.698, -7.03, 21.07], [-27.785, -10.158, 20.923], [-17.686, -6.929, 23.682], [-21.177, -7.401, 23.682], [-22.573, -10.707, 23.682], [-16.29, -3.623, 23.682], [-23.271, -4.567, 23.682], [-24.667, -7.873, 23.682], [-26.063, -11.179, 23.682], [-19.78, -4.095, 23.682], [-19.082, -10.235, 23.682], [-28.157, -8.346, 23.682], [-21.875, -1.261, 23.682], [-16.057, -5.669, 26.44], [-19.548, -6.142, 26.44], [-20.944, -9.448, 26.44], [-22.34, -12.754, 26.44], [-21.642, -3.308, 26.44], [-23.038, -6.614, 26.44], [-24.434, -9.92, 26.44], [-18.152, -2.836, 26.44], [-25.132, -3.78, 26.44], [-26.528, -7.086, 26.44], [-27.925, -10.392, 26.44]]}, "structure_relaxed_by_DFT": {"cell_angstrom": [[-7.679, 5.195, 0.0], [-7.679, -10.39, 0.0], [0.0, 0.0, 31.94]], "elements": ["W", "W", "W", "W", "W", "W", "C", "C", "C", "C", "C", "C", "C", "C", "C", "C", "C", "C", "W", "W", "W", "W", "W", "W", "W", "W", "W", "W", "W", "W", "W", "W", "W", "W", "W", "W", "W", "W", "W", "W", "W", "W", "C", "C", "C", "C", "C", "C", "C", "C", "C", "C", "C", "C", "W", "W", "W", "W", "W", "W", "W", "W", "W", "W", "W", "W", "W", "W", "W", "W", "W", "W", "W", "W", "W", "W", "W", "W", "C", "C", "C", "C", "C", "C", "C", "C", "C", "C", "C", "C", "W", "W", "W", "W", "W", "W", "W", "W", "W", "W", "W", "W", "W", "W", "W", "W", "W", "W", "Tl", "Tl", "Tl", "Tl", "Tl", "Tl", "Tl", "Tl", "Tl", "Tl", "Tl", "Tl", "Tl", "Tl", "Tl", "Tl", "Tl", "Tl", "Tl", "Tl", "Tl", "Tl", "Tl", "Tl", "Tl", "Tl", "Tl", "Tl", "Tl", "Tl", "Tl", "Tl", "Tl", "Tl", "Tl", "Tl", "Tl", "Tl", "Tl", "Tl", "Tl", "Tl", "Tl", "Tl"], "positions_angstrom": [[-12.321, -3.177, 5.8], [-4.642, 2.018, 5.8], [-4.642, -3.177, 5.8], [-8.481, -4.616, 5.801], [-8.481, -9.812, 5.801], [-8.481, 0.579, 5.801], [-14.22, -3.981, 5.5], [-6.541, 1.214, 5.5], [-6.541, -3.981, 5.5], [-10.38, -3.813, 5.501], [-2.702, 1.382, 5.501], [-10.38, 1.382, 5.501], [-11.707, -1.305, 6.342], [-11.707, -6.5, 6.342], [-4.028, -1.305, 6.342], [-7.867, -1.293, 6.342], [-7.867, -6.488, 6.342], [-7.867, 3.902, 6.342], [-5.946, -5.66, 6.638], [-13.625, -5.66, 6.638], [-5.946, -0.465, 6.638], [-9.785, -2.133, 6.638], [-9.785, -7.328, 6.638], [-2.106, -2.133, 6.638], [-10.972, -4.827, 7.41], [-3.294, 0.368, 7.41], [-10.972, 0.368, 7.41], [-7.132, -8.162, 7.411], [-7.132, 2.228, 7.411], [-7.132, -2.967, 7.411], [-12.086, -2.178, 8.35], [-12.086, -7.373, 8.35], [-4.407, -2.178, 8.35], [-8.247, -0.42, 8.35], [-8.247, -5.616, 8.35], [-0.568, -0.42, 8.35], [-13.316, -4.79, 9.237], [-5.637, 0.405, 9.237], [-5.637, -4.79, 9.237], [-9.476, -3.002, 9.237], [-9.476, -8.198, 9.237], [-9.476, 2.193, 9.237], [-11.383, -3.923, 9.292], [-3.704, 1.272, 9.292], [-3.704, -3.923, 9.292], [-7.544, -9.065, 9.292], [-7.544, 1.325, 9.292], [-7.544, -3.87, 9.292], [-8.715, -1.299, 10.202], [-8.715, -6.494, 10.202], [-1.036, -1.299, 10.202], [-4.876, -6.494, 10.202], [-12.554, -6.494, 10.202], [-4.876, -1.299, 10.202], [-10.644, -0.422, 10.249], [-10.644, -5.617, 10.249], [-2.965, -0.422, 10.249], [-6.804, -7.371, 10.249], [-6.804, 3.019, 10.249], [-6.804, -2.176, 10.249], [-7.965, -4.781, 11.165], [-7.96, -9.974, 11.164], [-7.966, 0.418, 11.163], [-11.804, -3.015, 11.167], [-4.121, 2.183, 11.163], [-4.124, -3.014, 11.165], [-9.25, -2.154, 12.074], [-9.253, -7.358, 12.069], [-9.252, 3.037, 12.073], [-5.412, -5.634, 12.076], [-13.091, -5.632, 12.071], [-5.41, -0.438, 12.07], [-10.4, -4.829, 12.998], [-2.714, 0.358, 13.01], [-10.396, 0.378, 12.996], [-6.557, -8.161, 13.003], [-6.555, 2.226, 12.995], [-6.563, -2.966, 12.985], [-8.481, -3.908, 12.977], [-8.474, -9.104, 12.973], [-8.478, 1.294, 12.975], [-12.317, -3.887, 12.98], [-4.629, 1.31, 12.968], [-4.643, -3.889, 12.977], [-12.05, -1.177, 15.742], [-12.039, -6.41, 15.752], [-4.359, -1.205, 15.75], [-8.221, -1.384, 15.728], [-8.201, -6.601, 15.759], [-8.195, 3.826, 15.761], [-7.65, -0.466, 13.886], [-7.642, -5.663, 13.9], [-7.63, 4.732, 13.896], [-11.487, -2.124, 13.899], [-11.473, -7.331, 13.909], [-3.809, -2.135, 13.89], [-12.864, -4.755, 14.756], [-5.174, 0.433, 14.732], [-5.186, -4.736, 14.763], [-9.032, -3.031, 14.748], [-9.012, -8.22, 14.742], [-8.992, 2.167, 14.762], [-6.196, -7.336, 15.593], [-6.196, 3.064, 15.583], [-6.2, -2.112, 15.564], [-10.049, -0.446, 15.58], [-10.034, -5.664, 15.591], [-2.357, -0.466, 15.56], [-18.641, -8.317, 17.133], [-21.224, -6.973, 18.472], [-22.866, -9.556, 17.066], [-15.376, -4.351, 17.203], [-22.723, -4.438, 17.115], [-25.167, -6.052, 18.474], [-25.214, -11.384, 18.472], [-19.06, -3.616, 17.227], [-21.248, -11.844, 18.455], [-26.723, -8.621, 17.117], [-21.236, -1.483, 18.422], [-16.165, -5.577, 20.377], [-19.49, -5.991, 20.809], [-20.883, -9.418, 20.694], [-22.829, -12.865, 20.848], [-21.905, -3.444, 20.784], [-23.165, -6.548, 20.905], [-24.202, -9.625, 20.761], [-18.528, -2.862, 20.768], [-25.242, -3.535, 20.653], [-26.814, -7.129, 20.878], [-27.826, -10.219, 20.774], [-17.705, -6.928, 23.45], [-21.195, -7.4, 23.45], [-22.591, -10.706, 23.45], [-16.308, -3.622, 23.45], [-23.289, -4.566, 23.45], [-24.685, -7.872, 23.45], [-26.082, -11.178, 23.45], [-19.799, -4.094, 23.45], [-19.101, -10.234, 23.45], [-28.176, -8.344, 23.45], [-21.893, -1.26, 23.45], [-16.076, -5.668, 26.208], [-19.566, -6.14, 26.208], [-20.962, -9.446, 26.208], [-22.358, -12.752, 26.208], [-21.66, -3.307, 26.208], [-23.056, -6.613, 26.208], [-24.453, -9.919, 26.208], [-18.17, -2.834, 26.208], [-25.151, -3.779, 26.208], [-26.547, -7.085, 26.208], [-27.943, -10.391, 26.208]]}, "work_of_adhesion_is_capped": "The calculated work to part is larger than the metal's own work of cohesion, so the work of adhesion is the latter. The work to part is the interface's, and a margin of under about 0.1 J/m² doesn't settle which would break first.", "notes_on_the_results": {"warnings": ["The first layer's atoms have moved sideways against one another by 1.4 Å in rms, so that layer has turned or rearranged under the rest of the film, and the results are for that structure. In PET-MAD this placing takes 1.35 J/m² to part, against a median of 1.37 for all 16."]}, "run_times": ["search of a film's placings with PET-MAD (152 atoms): 282 s on 16 vCPUs (AMD EPYC).", "r²SCAN+rVV10 relaxation of a slab, 6 runs (44 to 152 atoms): 75 to 776 s each on 16 vCPUs (AMD EPYC)."]}